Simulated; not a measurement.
{"formula": "Fr2LiCrF6", "space_group": "P-3m1", "property": "effective masses", "method": {"name": "r²SCAN+U without spin–orbit coupling or phonons, as the bare bands' conductivity masses, averaged over each edge's carriers at 300 K", "program": "The DFT code and BoltzTraP2 26.3.1"}, "notes": ["A carrier's mass is the harmonic mean over directions.", "The distance to the next band is the least at one k-point, among the states within 0.1 eV of the edge.", "A density-of-states mass is that of one band with both spins which would hold as many carriers.", "The moments are held in their order, which a real crystal may have lost at 300 K. Another order, even of nearly the same energy, can halve or double a heavy mass.", "These masses can depend strongly on the U, and with the same U two codes differed by a quarter in one of our tests. Real carriers in such a crystal may hop as small polarons, which are left out.", "The remaining notes are on the crystal's structure and ground state.", "Nearly all the compounds of Fr from which the hull is built are copies of like elements' compounds, so a missing competing phase is likelier than usual.", "In our tests on five chlorides and bromides, the gap in r²SCAN with a U was up to 1.5 eV too narrow. We have tested no fluoride, whose gap may be several eV too narrow.", "r²SCAN+U can choose the wrong magnetic order, or give one to a crystal that really has none."], "caution": "Some of these results are doubtful; see the notes after them.", "values": {"electron_mass_mₑ": 25, "electron_masses_by_direction_mₑ": {"in the ab plane": 20, "along c": 42}, "electron_density_of_states_mass_mₑ": 16, "effective_density_of_conduction_states_at_300_K_per_cm3": 1.7e+21, "conduction_bottom_at": "M", "distance_to_the_next_conduction_band_of_its_spin_eV": 0.0, "distance_to_the_conduction_bottom_of_the_other_spin_eV": 0.63, "hole_mass_mₑ": 24, "hole_masses_by_direction_mₑ": {"in the ab plane": 36, "along c": 14}, "hole_density_of_states_mass_mₑ": 15, "effective_density_of_valence_states_at_300_K_per_cm3": 1.5e+21, "valence_top_at": "Γ", "distance_to_the_next_valence_band_of_its_spin_eV": 0.0, "distance_to_the_valence_top_of_the_other_spin_eV": 2.23}, "structure": {"cell": {"a": 6.371, "c": 5.096}, "sites": [["Fr", "2d", "1/3", "2/3", 0.2302], ["Li", "1a", 0, 0, 0], ["Cr", "1b", 0, 0, 0.5], ["F", "6i", 0.1364, 0.8636, 0.7328]], "relaxed_in": "r²SCAN+U (U = 1 eV on Cr)", "starting_structure": "a guess, made by putting other elements into another crystal's structure, with its cell estimated from like compounds, by learned potentials and a fit to DFT's volumes"}, "ground_state": {"method": "r²SCAN+U", "program": "dft", "energy_above_hull_meV_per_atom": 0, "magnetic_order": "ferromagnetic", "kind_of_order_is_decided_in_this_method": false}, "notes_on_the_results": {"notes": ["Two bands of one spin meet at the valence top, to within 5 meV.", "The remaining notes are on the crystal's structure and ground state.", "The magnetic order is undecided, since the lowest states are too close to rank with confidence.", "The gap depends on the order: in r²SCAN+U and on the same k-points, another state, with opposed spins and no net moment, has a gap that is 0.06 eV wider."], "on_the_method": {"known_error": "We have no test on magnets or on bands as narrow as its electrons' and holes', whose masses depend strongly on the functional and the U, and whose real carriers often hop as small polarons."}}, "run_times": {"this_property": ["r²SCAN+U single point with band energies, 4 runs (10 atoms, 288 k-points, spin-polarised): from 9 s (bands at 51 k-points) to 32 s (bands at 320 k-points) on 16 vCPUs (AMD EPYC), summing to 77 s.", "BoltzTraP2, band interpolation and Boltzmann transport (10 atoms, 5 bands, 106 irreducible k-points): 4 s on 4 vCPUs (AMD EPYC).", "Together these used 21 vCPU-minutes."]}}